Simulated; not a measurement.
{"material": "amorphous Zr₅₅Al₄₅ oxynitride with 10% N", "family": "amorphous high-κ oxides", "design": {"base": "Zr", "second": "Al", "second_percent": 45, "third": null, "third_percent": 0, "fourth": null, "fourth_percent": 0, "nitrogen": 10}, "nominal_atomic_percent": {"Al": 16.73, "N": 6.28, "O": 56.55, "Zr": 20.44}, "method": "One cell of this glass, which learned potentials quenched from the melt and DFT then relaxed. One cell's values scatter about the glass's. Springs kept the hot anions from pairing. So fast a quench leaves more disorder than a real glass has, and the composition may really crystallise or unmix. VASP then calculated the cells in r²SCAN+rVV10 at one k-point, without spin. A cell counts as relaxed if no force is over 0.15 eV/Å. A learned potential proposes how the ions follow a strain or a field, and directions in which it slides are pinned. That can leave one cell's modulus a fifth too high. The moduli are Voigt's averages, an upper bound. Neighbours are counted within 1.32 times the cation's usual distance to its three nearest anions, and their means are over the cations. The mean bond length averages each kind of bond's median. The formation energy is from the elements' crystals and molecules, whose runs had their own cutoff and k-meshes, with no correction. The electrons' responses are plain r²SCAN's. The spectrum is of independent electrons on a finer mesh, with the empty bands raised by HSE06's shift. Tauc's line is fitted where α is 30,000 to 200,000 per cm, and no gap is given where it ends well below the cells' lowest transitions. The index is at 633 nm, from ε∞ in a finite field, with that spectrum's dispersion.", "check_against_measurements": {"summary": "Against measurements on dense films and bulk glasses of oxides and oxynitrides, this method's mean error, and its root-mean-square error in a change, were: density 1% low and 5% (45 cases); Young's modulus 18% low and 21% (29 cases); index 1% high and 3% (34 cases); dielectric constant κ 3% low and 37% (76 cases); Tauc gap 13% low and 23% (31 cases, and 1 with no value). Over amorphous materials of all sorts, they were 1% high and 2% for 50 bond lengths, and 1% high and 13% for 53 coordination numbers. No formation energy or thermal conductivity was compared.", "properties": {"density": {"bar": "met", "least_change_taken_as_resolved": "12%"}, "Young's modulus": {"bar": "missed, with an error in a change of 21% (23% among films), against a bar of 11% and 64% for predicting no change", "least_change_taken_as_resolved": "26%"}, "refractive index": {"bar": "missed, with an error in a change of 4.1% among films, against a bar of 3.5% and 19% for predicting no change", "least_change_taken_as_resolved": "7%"}, "dielectric constant κ": {"bar": "missed, with an error in a change of 37% (45% among films), against a bar of 15% and 90% for predicting no change", "least_change_taken_as_resolved": "57%"}, "Tauc gap": {"bar": "missed, with an error in a change of 23%, against a bar of 9% and 39% for predicting no change", "least_change_taken_as_resolved": "26%"}, "mean bond length": {"bar": "missed, with an error in a change of 2.7% among films, against a bar of 2% and 22% for predicting no change", "least_change_taken_as_resolved": "4%"}, "mean coordination number": {"bar": "missed, with an error in a change of 13% (15% among films), against a bar of 10% and 69% for predicting no change", "least_change_taken_as_resolved": "17%"}}}, "known_limit": "In the comparison with measurements, five of nine films with much La or Zr had a calculated κ of 1.6 to 1.8 times the measured one, though two of LaLuO₃ had a third too little. So a rise in κ that comes from adding either may not be real.", "atoms_in_the_cell": {"Al": 16, "N": 6, "O": 55, "Zr": 20}, "density_g_per_cm3": 4.761, "youngs_modulus_gpa": 136.031, "mean_coordination": 5.611, "mean_bond_length_angstrom": 2.032, "formation_energy_ev_per_atom": -3.252, "bulk_modulus_gpa": 110.77, "shear_modulus_gpa": 52.508, "failures": [], "structure_from_the_learned_potential": {"cubic_cell_side_angstrom": 10.412, "positions_angstrom": {"Al": [[2.304, 8.667, 6.913], [2.44, 1.323, 6.143], [7.066, 6.06, 7.943], [8.401, 10.293, 10.046], [0.457, 2.774, 2.88], [7.942, 5.332, 2.747], [0.302, 1.642, 0.598], [4.633, 4.123, 6.926], [9.697, 1.31, 5.624], [7.259, 2.655, 0.492], [5.679, 1.847, 3.388], [2.156, 7.533, 4.233], [7.241, 7.96, 3.883], [9.303, 3.764, 7.686], [0.154, 0.485, 8.14], [10.145, 8.964, 4.642]], "N": [[9.552, 2.155, 3.975], [1.123, 1.376, 9.423], [3.69, 4.719, 8.473], [8.958, 10.091, 5.308], [8.619, 2.356, 6.712], [8.811, 0.089, 8.295]], "O": [[9.131, 7.48, 4.393], [7.754, 4.107, 1.461], [6.701, 8.285, 5.552], [0.889, 8.806, 0.169], [9.234, 0.73, 0.946], [0.23, 4.146, 6.335], [5.763, 9.036, 0.556], [4.565, 0.799, 4.424], [6.945, 0.949, 9.896], [5.748, 6.056, 9.408], [6.885, 7.856, 8.289], [3.882, 1.049, 9.469], [3.743, 7.769, 6.132], [2.875, 2.848, 6.911], [1.344, 1.449, 2.013], [3.06, 9.063, 3.633], [1.074, 9.362, 8.099], [8.628, 6.461, 1.574], [1.393, 6.068, 5.128], [8.268, 5.066, 6.902], [6.844, 1.488, 1.933], [0.729, 1.163, 6.617], [5.61, 5.725, 6.913], [3.316, 6.716, 0.579], [8.035, 8.932, 2.567], [7.09, 1.379, 4.413], [5.701, 6.486, 1.51], [8.872, 4.787, 4.161], [5.565, 8.664, 3.454], [8.322, 6.045, 9.332], [2.471, 4.063, 0.267], [6.258, 10.411, 6.918], [1.058, 7.179, 2.73], [9.513, 7.5, 7.208], [3.556, 8.663, 8.662], [1.223, 8.545, 5.431], [1.414, 4.198, 3.24], [10.281, 3.271, 1.218], [0.17, 4.214, 8.873], [3.175, 10.219, 6.456], [5.981, 2.989, 6.801], [3.414, 6.628, 3.299], [0.042, 9.67, 3.045], [5.573, 3.028, 0.057], [1.849, 6.955, 7.907], [6.791, 6.214, 3.763], [6.042, 3.571, 3.823], [4.004, 4.504, 2.133], [0.459, 6.208, 0.278], [8.236, 3.217, 9.379], [8.712, 8.576, 10.366], [3.896, 4.599, 5.305], [2.095, 1.952, 4.515], [4.323, 1.677, 2.167], [3.397, 9.884, 1.174]], "Zr": [[8.46, 0.511, 3.118], [5.114, 0.749, 0.523], [1.921, 4.097, 5.218], [2.87, 0.589, 3.08], [4.568, 4.766, 0.14], [6.974, 7.397, 0.11], [2.081, 5.616, 1.726], [2.48, 9.975, 9.705], [7.967, 9.058, 6.961], [4.939, 9.431, 5.396], [7.764, 3.255, 5.044], [0.295, 7.494, 8.97], [4.111, 6.752, 8.032], [9.314, 4.792, 0.15], [4.95, 5.306, 3.659], [9.99, 8.18, 1.716], [9.799, 6.045, 5.686], [7.033, 1.599, 7.841], [2.038, 3.384, 8.886], [4.339, 8.112, 1.913]]}}, "structure_relaxed_by_dft": {"cubic_cell_side_angstrom": 10.395, "positions_angstrom": {"Al": [[2.294, 8.64, 6.913], [2.441, 1.318, 6.124], [7.063, 6.062, 7.928], [8.387, 10.268, 10.032], [0.466, 2.776, 2.889], [7.93, 5.322, 2.751], [0.297, 1.65, 0.597], [4.64, 4.132, 6.902], [9.687, 1.302, 5.611], [7.245, 2.646, 0.498], [5.658, 1.839, 3.387], [2.166, 7.511, 4.244], [7.232, 7.949, 3.884], [9.284, 3.758, 7.671], [0.153, 0.484, 8.121], [10.13, 8.947, 4.634]], "N": [[9.528, 2.158, 3.971], [1.118, 1.381, 9.402], [3.679, 4.713, 8.445], [8.936, 10.076, 5.292], [8.608, 2.339, 6.706], [8.794, 0.096, 8.283]], "O": [[9.117, 7.472, 4.378], [7.729, 4.099, 1.463], [6.691, 8.275, 5.548], [0.891, 8.799, 0.178], [9.212, 0.739, 0.944], [0.23, 4.134, 6.339], [5.752, 9.008, 0.557], [4.535, 0.81, 4.428], [6.937, 0.932, 9.886], [5.758, 6.03, 9.404], [6.868, 7.853, 8.279], [3.886, 1.039, 9.439], [3.724, 7.748, 6.1], [2.866, 2.843, 6.895], [1.339, 1.455, 2.006], [3.053, 9.037, 3.621], [1.069, 9.345, 8.093], [8.62, 6.439, 1.573], [1.394, 6.054, 5.129], [8.25, 5.057, 6.891], [6.819, 1.486, 1.929], [0.733, 1.146, 6.595], [5.609, 5.73, 6.902], [3.317, 6.718, 0.583], [8.019, 8.913, 2.562], [7.064, 1.35, 4.406], [5.7, 6.46, 1.532], [8.863, 4.779, 4.159], [5.56, 8.656, 3.452], [8.335, 6.053, 9.305], [2.461, 4.067, 0.247], [6.242, 0.011, 6.911], [1.067, 7.165, 2.738], [9.492, 7.494, 7.187], [3.552, 8.653, 8.625], [1.219, 8.525, 5.427], [1.413, 4.205, 3.24], [10.268, 3.277, 1.223], [0.154, 4.224, 8.863], [3.162, 10.194, 6.451], [5.978, 2.994, 6.776], [3.409, 6.604, 3.296], [0.055, 9.656, 3.041], [5.565, 3.01, 0.039], [1.842, 6.944, 7.896], [6.791, 6.206, 3.771], [6.036, 3.561, 3.802], [3.998, 4.487, 2.113], [0.459, 6.208, 0.285], [8.218, 3.21, 9.371], [8.705, 8.558, 10.349], [3.9, 4.591, 5.288], [2.077, 1.952, 4.497], [4.309, 1.669, 2.164], [3.389, 9.869, 1.168]], "Zr": [[8.446, 0.508, 3.11], [5.108, 0.74, 0.523], [1.928, 4.089, 5.217], [2.849, 0.581, 3.067], [4.558, 4.741, 0.134], [6.965, 7.375, 0.125], [2.072, 5.598, 1.718], [2.475, 9.968, 9.68], [7.957, 9.056, 6.95], [4.929, 9.424, 5.393], [7.754, 3.23, 5.032], [0.276, 7.479, 8.966], [4.105, 6.749, 8.015], [9.29, 4.787, 0.157], [4.956, 5.298, 3.637], [9.99, 8.162, 1.721], [9.783, 6.031, 5.675], [7.017, 1.606, 7.84], [2.02, 3.39, 8.851], [4.323, 8.097, 1.915]]}}, "run_times": ["melt and quench on the learned potential PET-MAD-S 1.6 (with VASP's single points, to correct its pressure), 6 runs (97 to 102 atoms): 6,148 to 7,537 s each on 4 vCPUs (AMD EPYC).", "r²SCAN+rVV10 relaxation in VASP, 6 runs (97 to 102 atoms): 271 to 478 s each on 16 vCPUs (AMD EPYC, Intel Xeon).", "r²SCAN response to a field in VASP, 4 runs (97 to 102 atoms): 844 to 1,849 s each on 16 vCPUs (AMD EPYC, Intel Xeon).", "r²SCAN+rVV10 force constants in VASP, 4 runs (97 to 102 atoms): 516 to 1,362 s each on 16 vCPUs (AMD EPYC, Intel Xeon).", "r²SCAN+rVV10 elastic constants in VASP, 6 runs (97 to 102 atoms): 649 to 1,151 s each on 16 vCPUs (AMD EPYC, Intel Xeon).", "HSE06 levels in VASP, 4 runs (97 to 102 atoms): 209 to 293 s each on 16 vCPUs (AMD EPYC).", "r²SCAN optical spectrum in VASP, 4 runs (97 to 102 atoms): 568 to 938 s each on 16 vCPUs (AMD EPYC, Intel Xeon)."]}